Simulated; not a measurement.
{"film": "amorphous In–Ga–Zn oxide (In:Ga:Zn = 2:1:1)", "defect": "one H in an oxygen vacancy", "method": "Plane-wave PAW DFT in VASP 6.6.1, with the potentials In_d, Ga_d_GW, Zn, O and H, at 450 eV, in a periodic amorphous cell of about 72 metal atoms, made self-consistent at the one k-point (¼, ¼, ¼). Each run begins with a rough one in PBEsol, which in a charged cell gives a BRMIX warning, as it starts from neutral atoms. Every run is a single point at a structure that r²SCAN relaxed in our DFT code, in a cell that a learned potential had quenched. A defect's structure is a minimum from a search about one site. It needn't be the lowest there, nor its charge the stable one. The cell has one defect for about 100 O, and a uniform background cancels any charge. Its O are matched to the perfect film's by the least movement, which also names any vacant site, and a distance from the defect is from the nearest of that site and its H. r²SCAN and LAK are meta-GGAs, and HSE06 is a screened hybrid. A quadrupole coupling, as NMR sees it, is C_Q = eQV_zz/h, where V_zz is the largest principal value in size of the electric field gradient at the nucleus, with the atoms at rest and no spin. η is that tensor's asymmetry, from 0 to 1, and near 1 the sign of C_Q means little. Q is 2.85783 for ²H, −25.58 for ¹⁷O, 772 for ¹¹⁵In, 107 for ⁷¹Ga and 122 for ⁶⁷Zn, in mb (Pyykkö, Mol. Phys. 116, 1328, 2018), the last good to 8%. The cores are frozen, so their polarisation is left out. The atoms described are any H, any hydroxyl's O, the nearest metal to any H on metal and, where electrons are trapped, the nearby metal or pair of metals whose spheres gain most s electrons in r²SCAN. Beside an H, those must also match the metals that hold the electrons in our DFT code. If that leaves no O or no metal, the most changed one is added, which is that within 4 Å whose 1s level the defect moves most, up or down. In, Ga and Zn count as bonded to O within 2.65, 2.35 and 2.5 Å, and to H within 2.45, 2.2 and 2.25, and H to O within 1.3.", "film's_making": "The film is modelled by 8 cubic, periodic and stoichiometric cells of 171 atoms, with no surface and no hydrogen of their own. A learned potential cooled each from a melt, at 10 K/ps from 1,900 to 700 K, at no pressure. r²SCAN relaxed the cells to zero pressure, though a cube keeps a shear stress of about 1 GPa, and aged them: it put a vacancy (neutral, and +2) or a proton at each O, or a hydride beside each metal atom, relaxed, undid that and relaxed again, and kept any form that was over 0.04 eV lower with no O–O or metal–metal bond. A wider search can still find lower ones. A sputtered or ALD film isn't made so, and its structure may differ.", "known_errors": "Against PySCF's r²SCAN with all electrons in 11 small molecules, the gradients at In, Ga and Zn were on average 10 to 12% too small with the usual potentials, and 2 to 4% with semicore ones, which free the next s and p shells. With either they were about 4% too small at O, and 3% too large at H. In four cells of amorphous InGaZnO₄, semicore potentials raised In's by 10%, Ga's by 9% and Zn's by 4%. No value here is corrected for that. In five defects' cells with the usual potentials, a cutoff of 600 eV or four k-points moved an element's in r²SCAN by under 1% on average. No larger cell was tried, and no second code has repeated a film.", "lab_check": "Against seven measured couplings of Zn, Ga and O in crystalline oxides and hydroxides, r²SCAN's median miss was 20%, which misses our bar of 15%, LAK's 20% and HSE06's 18%. r²SCAN's were 20 to 26% too small at three Ga, 43% at the one Zn, and up to 17% too large at three O. With semicore potentials, which we tried afterwards, its median miss was 18%. We found none at In or H, or in a film.", "series": "Quadrupole couplings: single H atoms in oxygen vacancies in amorphous In–Ga–Zn oxide (In:Ga:Zn = 2:1:1)", "cell": {"name": "cell 5, site 92", "atoms_with_no_defect": "In36 Ga18 Zn18 O99", "side_Å": 13.19, "film's_density_g/cm³": 6.1}, "charge": "+1", "hydrogen_is": "H on metal", "metals_about_the_vacant_site_in_the_perfect_film": "In3Ga", "atoms_within_4_Å_of_the_defect_or_described_below,_by_their_numbers_in_this_cell,_xyz_in_Å": "the vacant site: 0.29 -0.05 0.06; H 170: 0.00 0.00 0.00; Ga 41: -1.55 0.68 0.25; In 8: 0.14 -1.50 -1.26; In 31: 2.03 1.41 -1.31; O 82: -2.20 0.76 -1.44; O 81: 1.44 -0.19 -2.43; O 118: -1.29 2.27 1.02; O 120: -1.12 -2.61 -0.08; O 123: 2.00 -2.31 0.22; O 72: -2.63 -0.34 1.25; O 109: 2.05 -0.14 2.43; O 89: 1.68 2.64 0.21; In 12: 1.54 -2.18 2.29; O 99: -0.29 -1.27 3.21; O 168: 3.64 0.27 -0.70; O 110: -1.02 -1.29 -3.11; Ga 43: 3.63 -1.48 -0.26; In 30: 0.47 3.24 1.77; In 9: 0.61 0.60 3.81; O 143: 1.28 -2.92 -2.37; In 34: -3.14 -2.26 0.57; Ga 47: -2.03 2.29 -2.49", "nuclei": [{"nucleus": "²H of atom 170", "is": "an H on metal", "neighbours_(and_how_many_O_each_metal_has)": "Ga at 1.71 Å (3 O), In at 1.96 Å (5 O); nearest O at 2.74 and 2.80 Å", "C_Q_MHz": {"r²SCAN": 0.051, "LAK": 0.053, "HSE06": 0.053}, "η": {"r²SCAN": 0.43, "LAK": 0.43, "HSE06": 0.43}}, {"nucleus": "¹⁷O of atom 123", "is": "the most changed O within 4 Å", "neighbours_(and_how_many_O_each_metal_has)": "Ga at 1.88 Å (4 O), In at 2.12 Å (5 O), In at 2.27 Å (6 O), In at 2.51 Å (5 O)", "from_the_defect_Å": 2.84, "in_the_perfect_film": "Ga at 1.84 Å (4 O), In at 2.08 Å (6 O), In at 2.13 Å (6 O)", "moved_from_there_Å": 0.29, "in_the_perfect_film_in_r²SCAN": {"C_Q_MHz": 4.43, "η": 0.25}, "C_Q_MHz": {"r²SCAN": -1.61, "LAK": -1.52, "HSE06": -1.69}, "η": {"r²SCAN": 0.77, "LAK": 0.68, "HSE06": 0.85}}, {"nucleus": "⁷¹Ga of atom 41", "is": "the nearest metal to an H on metal", "neighbours": "O at 1.78, 1.79 and 1.82 Å; H at 1.71 Å; nearest metal In at 3.14 Å", "from_the_defect_Å": 1.71, "in_the_perfect_film": "O at 1.79, 1.81, 1.84 and 1.90 Å; nearest metal In at 3.11 Å", "moved_from_there_Å": 0.14, "in_the_perfect_film_in_r²SCAN": {"C_Q_MHz": 16.4, "η": 0.42}, "C_Q_MHz": {"r²SCAN": 21.5, "LAK": 21.6, "HSE06": 22.7}, "η": {"r²SCAN": 0.29, "LAK": 0.29, "HSE06": 0.29}}], "other_atoms_within_4_Å": {"columns": "the atom (and its neighbours), its distance from the defect in Å, C_Q in MHz in the perfect film in r²SCAN, the same here in r²SCAN, LAK and HSE06, and η here in r²SCAN", "rows": ["In 8 (5 O and 1 H, was 5 O) 1.96 -205 -215 -214 -229 0.89", "In 31 (4 O, was 5 O) 2.65 -285 345 340 360 0.64", "O 82 (InGa2) 2.74 4.32 4.97 4.55 5.19 0.25", "O 81 (In4) 2.75 2.17 1.76 1.68 1.84 0.97", "O 118 (InGaZn) 2.80 4.40 4.59 4.23 4.80 0.48", "O 120 (In3, was In4) 2.84 1.78 4.93 4.50 5.22 0.37", "O 72 (In2Ga) 2.93 4.37 4.36 3.99 4.56 0.40", "O 109 (In2Ga) 2.96 5.09 4.44 4.05 4.69 0.34", "O 89 (In3) 3.03 4.74 5.27 4.80 5.60 0.72", "In 12 (5 O, was 6 O) 3.33 280 -313 -310 -334 0.58", "O 99 (In4) 3.43 1.84 3.77 3.46 3.96 0.22", "O 168 (In2Ga) 3.44 4.66 4.71 4.34 4.97 0.55", "O 110 (In4) 3.52 2.55 -1.49 -1.32 -1.66 0.84", "Ga 43 (4 O) 3.65 18.9 18.3 18.2 18.9 0.88", "In 30 (5 O) 3.72 170 173 170 183 0.63", "In 9 (6 O) 3.82 -185 -199 -197 -211 0.81", "O 143 (In4) 3.89 1.71 1.66 1.59 1.73 0.14", "In 34 (6 O) 3.92 177 204 202 213 0.44", "Ga 47 (4 O) 3.94 12.2 12.7 12.8 13.2 0.56"]}, "run_times": ["r²SCAN ground state, with core levels and field gradients, in VASP, 2 runs (171 atoms): 665 to 950 s each on 16 vCPUs (AMD EPYC, Intel Xeon).", "LAK ground state, with core levels and field gradients, in VASP (171 atoms): 978 s on 16 vCPUs (Intel Xeon).", "HSE06 ground state, with core levels and field gradients, in VASP (171 atoms): 2,476 s on 16 vCPUs (Intel Xeon)."]}